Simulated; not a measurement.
{"formula": "CuScSnTe3", "space_group": "P2_1/m", "property": "band gap", "method": {"name": "HSE06, without phonons or spin–orbit coupling, but for the values that name the coupling", "program": "dft", "known_error": "In our tests on 80 compounds of Cu or Ag, HSE06 missed the measured gap by 0.35 eV on average, and was usually too narrow."}, "notes": ["HSE06's band edges were sought on its k-mesh, at points where the ground state's bands lie at or near their edges, and where its own levels pointed to a narrower gap. So a place that symmetry doesn't fix is usually taken from those bands, and is only rough.", "The change that spin–orbit coupling makes to the gap is from HSE06 made self-consistent with it.", "Coordinates of k are in the reciprocal axes of the conventional cell."], "structure": {"cell": {"a": 8.662, "b": 4.145, "c": 9.402, "beta": 105.02}, "sites": [["Cu", "2e", 0.0739, 0.25, 0.0756], ["Sc", "2e", 0.6778, 0.25, 0.6681], ["Sn", "2e", 0.1934, 0.25, 0.7435], ["Te", "2e", 0.0972, 0.25, 0.3642], ["Te", "2e", 0.5649, 0.25, 0.3436], ["Te", "2e", 0.7585, 0.25, 0.9845]], "relaxed_in": "r²SCAN+rVV10", "starting_structure": "a calculated one from the Alexandria database"}, "values": {"band_gap_eV": 0.91, "gap_type": "indirect", "valence_top_at": "near k = (0.3, 0.07, −0.38)", "conduction_bottom_at": "zone-boundary point k = (0, 0.5, 0)", "least_direct_gap_eV": 1.38, "least_direct_gap_at": "near k = (0, 0, 0.2)", "band_gap_with_spin_orbit_eV": 0.79, "least_direct_gap_with_spin_orbit_eV": 1.3}, "ground_state": {"method": "r²SCAN+rVV10", "program": "dft", "energy_above_hull_meV_per_atom": 50, "band_gap_eV": 0.55, "band_gap_with_spin_orbit_eV": 0.48, "magnetic_order": "none"}, "run_times": {"this_property": ["HSE06 single point with band energies, 2 runs (12 atoms): 32 s (12 k-points, bands at 2 k-points) and 72 s (48 k-points, bands at 7 k-points) on 16 vCPUs (Intel Xeon).", "HSE06 single point (12 atoms, 48 k-points): 48 s on 16 vCPUs (Intel Xeon).", "HSE06+SOC single point with band energies (12 atoms, 12 k-points, bands at 2 k-points): 57 s on 32 vCPUs (AMD EPYC).", "Together these used 71 vCPU-minutes."]}}